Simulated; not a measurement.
{"title": "The residual resistivity of Rh (fcc) with W on sites of Rh, 5.8 for each 100 of all its sites", "composition, at.%": {"Rh": 94.2, "W": 5.8}, "the perfect crystal": "Rh (fcc), Fm-3m (225)", "series": ["The residual resistivity of Rh (fcc) with W on sites of Rh", "The residual resistivity of Rh (fcc) with defects, about 6 for each 100 of all the crystal's sites", "The residual resistivity of metals with W on sites of the host, about 6 for each 100 of all the crystal's sites"], "method": "The Kubo–Greenwood formula, summed by our own script on the levels and velocities of plane-wave PAW DFT in VASP 6.6.1, in r²SCAN, PBEsol and LDA, all on structures that PBEsol relaxed at 400 eV on 2×2×2 k-points. Each method has one self-consistent run on each cell, on 8 other inequivalent k-points, at 400 eV, with a Gaussian smearing of 0.1 eV and the PBE PAW datasets Rh and W. The runs have no spin, and no moments were tried. A periodic cell conducts perfectly by itself, so each one's conductivity, as a mean over directions, was summed with an added scattering rate η of 0.1 to 0.5 eV (a Lorentzian's half width), and fitted to 1/(ρ + aη) + cη. The result is the cells' mean ρ, and the extrapolation is our own. The atoms are at rest, so it leaves out phonons, as well as grain boundaries, surfaces, spin–orbit coupling and localisation beyond the cell.", "structures found by": "Three supercells of different shapes each had 208 Rh sites. In each, 12 random Rh atoms were replaced by W. Each cell was shaken and relaxed on the learned potential PET-MAD, and PBEsol then relaxed its atoms and its cell. The disorder is frozen in, and wasn't annealed. We didn't calculate whether the crystal would hold so much, or would hold it in this form, so a real film may instead have other defects, clusters or a second phase.", "our tests": "We compared about 680 of our results with about 3 defects for each 100 sites, in PBEsol, with the dilute limit by another method and program, which they needn't match exactly. In hosts with ample carriers, about 530 defects with no spin gave a median of 0.99 times that limit, with four fifths between 0.78 and 1.22 times, and all between 0.3 and 2.5. Another 70 weak scatterers, whose limit is under 5 µΩ·cm, gave 0.8 to 2.3 times, and 34 that were run with spin 0.2 to 1.9. In semimetals and other hosts with few carriers, 46 gave 0.1 to 3.3 times. That leaves out the cases that we call unresolved and ten whose guests lay in another place, and no larger amount was compared. The functionals share these errors, so their spread is no bound on them.", "lab check": "This method narrowly passed its lab check on crystals. r²SCAN (or PBEsol, for three with moments) was off by a factor of 1.32 on average, where our limit for passing is 1.35, against the measured residual resistivities of 21 crystals with 2 to 26% of vacancies or solutes. It gave 0.6 to 1.3 times the measured value, but 3.5 times for one nitride whose perfect crystal is unstable. It put in the right order all ten pairs that differ only in amount, and whose measured values differ by over 20%. None had interstitials or exchanged atoms, and none was of NiAl, TiN, Ru, Mo, Rh or Ir.", "results": {"r²SCAN": {"the residual resistivity, in µΩ·cm": 13.9, "the same from each cell alone, µΩ·cm": [13.6, 13.8, 14.5], "the same from η of 0.2 to 0.6 eV, µΩ·cm": 14.6, "the same for the perfect crystal, which should give zero, µΩ·cm": 0.3, "states at the Fermi level, per eV and atom": 1.1, "the perfect crystal's states there": 1.1}, "PBEsol": {"the residual resistivity, in µΩ·cm": 13.6, "the same from each cell alone, µΩ·cm": [13.5, 13.1, 14.1], "the same from η of 0.2 to 0.6 eV, µΩ·cm": 14.3, "the same for the perfect crystal, which should give zero, µΩ·cm": 0.3, "states at the Fermi level, per eV and atom": 1.1, "the perfect crystal's states there": 1.2}, "LDA": {"the residual resistivity, in µΩ·cm": 13.5, "the same from each cell alone, µΩ·cm": [13.3, 13.0, 14.0], "the same from η of 0.2 to 0.6 eV, µΩ·cm": 14.2, "the same for the perfect crystal, which should give zero, µΩ·cm": 0.3, "states at the Fermi level, per eV and atom": 1.1, "the perfect crystal's states there": 1.2}}, "the methods' range, as % of their mean": 3, "the resistivity over the number of defects for each 100 of all the sites, µΩ·cm": {"r²SCAN": 2.4, "PBEsol": 2.4, "LDA": 2.3}, "each element's rough share of the states at the Fermi level within the atoms' spheres, in r²SCAN, %": {"Rh": 97, "W": 3}, "the relaxed cells, in PBEsol": {"density, g/cm³": 13.2, "the perfect crystal's density, g/cm³": 12.7, "swelling over the perfect crystal with as many sites, % by volume (unsure by 0.5 points or more)": 0.9, "the largest principal strain of any cell against the perfect crystal, at equal volumes, % (unsure by up to 2 points)": 0.1, "rms move of the atoms from their sites, Å": 0.03, "shortest and typical distance from an atom of the first element to the nearest of the second, Å": {"W–W": [2.82, 3.46], "W–Rh": [2.57, 2.62], "Rh–Rh": [2.62, 2.65]}}, "the first cell": {"vectors, Å": [[3.791, -9.462, 9.472], [3.78, -7.57, -11.362], [13.256, 5.68, 0.007]], "atoms, Å": [["Rh", 17.03, -3.79, -9.46], ["Rh", 17.04, -5.67, -7.57], ["Rh", 17.06, -7.54, -5.68], ["Rh", 15.17, -11.37, -3.81], ["Rh", 17.03, -9.47, -3.76], ["Rh", 18.94, -7.58, -3.8], ["Rh", 15.17, -13.23, -1.89], ["Rh", 18.92, -9.46, -1.88], ["Rh", 11.37, -5.68, -9.44], ["Rh", 13.24, -3.78, -9.47], ["Rh", 15.13, -1.91, -9.47], ["Rh", 9.47, -9.45, -7.59], ["Rh", 11.36, -7.59, -7.56], ["Rh", 13.27, -5.72, -7.55], ["Rh", 15.12, -3.81, -7.6], ["Rh", 9.47, -11.35, -5.68], ["Rh", 11.36, -9.5, -5.68], ["Rh", 13.26, -7.58, -5.67], ["Rh", 15.15, -5.68, -5.67], ["Rh", 17.05, -3.79, -5.66], ["Rh", 9.48, -13.26, -3.79], ["Rh", 11.37, -11.35, -3.79], ["Rh", 13.25, -9.46, -3.79], ["Rh", 15.13, -7.59, -3.78], ["Rh", 17.05, -5.67, -3.77], ["Rh", 9.46, -15.14, -1.89], ["Rh", 11.36, -13.25, -1.88], ["Rh", 13.24, -11.36, -1.88], ["Rh", 15.15, -9.46, -1.88], ["Rh", 17.03, -7.57, -1.87], ["Rh", 15.14, -11.35, 0.0], ["Rh", 17.04, -9.45, 0.01], ["Rh", 18.95, -7.58, 0.03], ["Rh", 5.64, -7.57, -9.48], ["Rh", 7.57, -5.67, -9.46], ["Rh", 9.42, -3.72, -9.43], ["Rh", 5.67, -9.44, -7.56], ["Rh", 7.56, -7.55, -7.57], ["Rh", 9.46, -5.68, -7.57], ["Rh", 11.35, -3.78, -7.58], ["Rh", 13.25, -1.89, -7.57], ["Rh", 15.14, 0.0, -7.56], ["Rh", 5.67, -11.35, -5.67], ["Rh", 7.57, -9.45, -5.68], ["Rh", 11.35, -5.69, -5.69], ["Rh", 13.27, -3.77, -5.67], ["Rh", 15.14, -1.88, -5.66], ["Rh", 7.53, -11.34, -3.79], ["Rh", 9.46, -9.45, -3.8], ["Rh", 11.34, -7.55, -3.82], ["Rh", 13.25, -5.67, -3.78], ["Rh", 15.14, -3.79, -3.8], ["Rh", 7.57, -13.23, -1.91], ["Rh", 9.44, -11.37, -1.86], ["Rh", 11.36, -9.45, -1.89], ["Rh", 13.27, -7.53, -1.85], ["Rh", 15.15, -5.67, -1.88], ["Rh", 17.05, -3.78, -1.89], ["Rh", 7.55, -15.16, 0.01], ["Rh", 9.49, -13.23, 0.01], ["Rh", 13.25, -9.49, 0.0], ["Rh", 17.04, -5.69, 0.01], ["Rh", 15.14, -9.44, 1.88], ["Rh", 17.06, -7.54, 1.91], ["Rh", 3.78, -7.59, -7.55], ["Rh", 5.68, -5.66, -7.61], ["Rh", 5.67, -7.59, -5.66], ["Rh", 7.57, -5.7, -5.68], ["Rh", 9.46, -3.78, -5.71], ["Rh", 11.37, -1.91, -5.68], ["Rh", 13.26, 0.01, -5.67], ["Rh", 7.57, -7.59, -3.77], ["Rh", 9.47, -5.69, -3.78], ["Rh", 11.36, -3.8, -3.76], ["Rh", 13.28, -1.88, -3.76], ["Rh", 5.68, -11.35, -1.9], ["Rh", 7.56, -9.46, -1.9], ["Rh", 9.47, -7.57, -1.89], ["Rh", 11.37, -5.69, -1.89], ["Rh", 13.26, -3.78, -1.89], ["Rh", 15.15, -1.88, -1.88], ["Rh", 7.57, -11.35, 0.01], ["Rh", 9.49, -9.46, 0.03], ["Rh", 11.36, -7.56, 0.02], ["Rh", 13.26, -5.68, 0.02], ["Rh", 15.13, -3.8, 0.04], ["Rh", 7.57, -13.25, 1.9], ["Rh", 9.5, -11.37, 1.9], ["Rh", 11.38, -9.5, 1.89], ["Rh", 13.26, -7.57, 1.89], ["Rh", 15.15, -5.7, 1.9], ["Rh", 17.04, -3.79, 1.9], ["Rh", 13.25, -9.47, 3.78], ["Rh", 15.15, -7.57, 3.8], ["Rh", 17.04, -5.68, 3.8], ["Rh", 3.78, -5.68, -5.66], ["Rh", 5.66, -3.76, -5.68], ["Rh", 7.59, -1.91, -5.72], ["Rh", 3.78, -7.57, -3.79], ["Rh", 5.69, -5.67, -3.8], ["Rh", 7.57, -3.77, -3.77], ["Rh", 9.46, -1.9, -3.77], ["Rh", 11.35, 0.0, -3.8], ["Rh", 13.27, 1.88, -3.78], ["Rh", 5.66, -7.57, -1.89], ["Rh", 7.56, -5.68, -1.9], ["Rh", 9.46, -3.75, -1.88], ["Rh", 11.37, -1.88, -1.9], ["Rh", 13.27, 0.0, -1.88], ["Rh", 5.71, -9.46, 0.0], ["Rh", 7.55, -7.55, -0.02], ["Rh", 9.46, -5.68, 0.0], ["Rh", 11.35, -3.78, -0.01], ["Rh", 13.26, -1.88, 0.01], ["Rh", 5.69, -11.33, 1.87], ["Rh", 7.56, -9.43, 1.9], ["Rh", 9.46, -7.56, 1.89], ["Rh", 11.36, -5.67, 1.9], ["Rh", 13.27, -3.79, 1.89], ["Rh", 15.15, -1.89, 1.88], ["Rh", 7.55, -11.34, 3.79], ["Rh", 9.48, -9.46, 3.79], ["Rh", 11.36, -7.55, 3.8], ["Rh", 13.26, -5.68, 3.8], ["Rh", 15.14, -3.78, 3.83], ["Rh", 13.28, -7.58, 5.69], ["Rh", 15.14, -5.65, 5.7], ["Rh", 17.06, -3.79, 5.67], ["Rh", 1.91, -3.79, -5.65], ["Rh", 3.76, -3.79, -3.76], ["Rh", 5.69, -1.87, -3.76], ["Rh", 7.58, 0.01, -3.76], ["Rh", 3.74, -5.7, -1.89], ["Rh", 5.69, -3.78, -1.89], ["Rh", 9.47, 0.0, -1.9], ["Rh", 11.39, 1.92, -1.89], ["Rh", 13.26, 3.79, -1.89], ["Rh", 3.78, -7.57, 0.0], ["Rh", 5.69, -5.66, 0.02], ["Rh", 7.57, -3.77, -0.01], ["Rh", 9.46, -1.89, 0.0], ["Rh", 11.34, 0.0, 0.02], ["Rh", 13.28, 1.87, 0.0], ["Rh", 5.68, -7.57, 1.9], ["Rh", 7.57, -5.69, 1.93], ["Rh", 9.46, -3.78, 1.91], ["Rh", 11.37, -1.89, 1.92], ["Rh", 13.27, 0.0, 1.89], ["Rh", 5.68, -9.46, 3.78], ["Rh", 7.58, -7.57, 3.8], ["Rh", 9.45, -5.63, 3.81], ["Rh", 11.36, -3.78, 3.8], ["Rh", 13.25, -1.88, 3.8], ["Rh", 15.16, -0.01, 3.77], ["Rh", 5.69, -11.33, 5.67], ["Rh", 7.58, -9.46, 5.68], ["Rh", 9.47, -7.57, 5.68], ["Rh", 11.36, -5.67, 5.68], ["Rh", 13.26, -3.78, 5.68], ["Rh", 15.14, -1.89, 5.68], ["Rh", 11.37, -7.55, 7.58], ["Rh", 13.26, -5.67, 7.6], ["Rh", 15.14, -3.77, 7.6], ["Rh", 1.89, -3.81, -1.89], ["Rh", 3.78, -1.9, -1.89], ["Rh", 5.69, 0.01, -1.89], ["Rh", 3.76, -3.8, -0.02], ["Rh", 5.7, -1.87, -0.01], ["Rh", 7.58, 0.02, -0.03], ["Rh", 9.47, 1.9, 0.0], ["Rh", 11.35, 3.81, 0.0], ["Rh", 3.78, -5.68, 1.87], ["Rh", 5.68, -3.8, 1.89], ["Rh", 7.58, -1.89, 1.91], ["Rh", 9.48, 0.01, 1.87], ["Rh", 11.36, 1.89, 1.89], ["Rh", 3.77, -7.59, 3.78], ["Rh", 5.7, -5.67, 3.82], ["Rh", 9.46, -1.94, 3.81], ["Rh", 11.36, 0.01, 3.81], ["Rh", 5.67, -7.59, 5.68], ["Rh", 7.59, -5.63, 5.68], ["Rh", 11.36, -1.9, 5.69], ["Rh", 5.68, -9.47, 7.57], ["Rh", 7.56, -7.59, 7.57], ["Rh", 9.47, -5.68, 7.57], ["Rh", 1.89, -1.87, 0.01], ["Rh", 3.78, -0.02, -0.01], ["Rh", 5.66, 1.86, 0.02], ["Rh", 1.9, -3.79, 1.89], ["Rh", 3.77, -1.88, 1.91], ["Rh", 5.68, 0.0, 1.89], ["Rh", 3.78, -3.79, 3.79], ["Rh", 3.79, -5.68, 5.68], ["Rh", 3.79, -7.56, 7.58], ["Rh", 3.79, -9.46, 9.47], ["W", 17.08, -11.36, -1.88], ["W", 9.46, -7.55, -5.66], ["W", 11.31, -11.32, -0.09], ["W", 15.17, -7.54, 0.0], ["W", 13.33, -11.32, 1.97], ["W", 7.52, -3.87, -7.52], ["W", 5.68, -9.48, -3.77], ["W", 15.13, 0.02, -3.78], ["W", 15.14, 0.01, 0.01], ["W", 7.58, -1.89, -1.89], ["W", 7.51, -3.78, 3.72], ["W", 9.52, -3.8, 5.74]]}, "run_times": ["relaxations with the learned potential PET-MAD, and not DFT, 4 runs (208 atoms): 31 to 39 s each on 4 vCPUs (AMD EPYC).", "PBEsol relaxation, in VASP, 4 runs (208 atoms): 1,520 to 5,505 s each on 32 vCPUs (AMD EPYC, Intel Xeon).", "r²SCAN single point with optical matrix elements, in VASP, 6 runs (208 atoms): 2,583 to 6,583 s each on 32 vCPUs (AMD EPYC).", "PBEsol single point with optical matrix elements, in VASP, 6 runs (208 atoms): 1,540 to 5,874 s each on 32 vCPUs (AMD EPYC, Intel Xeon).", "LDA single point with optical matrix elements, in VASP, 6 runs (208 atoms): 1,987 to 8,543 s each on 32 vCPUs (AMD EPYC)."]}